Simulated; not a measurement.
{"formula": "CrTi(PO4)2", "space_group": "P1", "property": "Bader charges", "method": {"name": "r²SCAN+U (U = 1 eV on Cr and 1.4 eV on Ti), with Bader's analysis of the density", "program": "our DFT code", "known_error": "In our tests on over 100 crystals, our DFT code's and VASP's mean charges of an element differed by 0.01 e in the median, and by about 0.3 e at most, in perchlorates, where our DFT code's match a calculation with all the electrons."}, "notes": ["Sites are numbered by element in the order of the structure's list, and are given only where an element's atoms differ by 0.05 e or more.", "A Bader charge is not an oxidation state: in a salt it's usually smaller, and in an alloy it also counts how the atoms share the space.", "Our own script averages the atoms' charges, and gives any maximum of the density on a bond between two like atoms of a non-metal or metalloid to those atoms.", "The remaining notes are on the crystal's structure and ground state.", "In our tests on oxides, the gap in r²SCAN with a U missed measured ones by 0.5 eV on average, and was about as often too wide as too narrow.", "r²SCAN+U can choose the wrong magnetic order, or give one to a crystal that really has none."], "caution": "The crystal's structure or ground state is in some doubt; see the notes after the results.", "structure": {"cell": {"a": 8.447, "b": 8.545, "c": 8.586, "alpha": 60.31, "beta": 61.48, "gamma": 59.45}, "sites": [["Cr", "1a", 0, 0, 0], ["Cr", "1a", 0.0794, 0.6383, 0.6393], ["Cr", "1a", 0.5037, 0.4946, 0.5021], ["Ti", "1a", 0.4381, 0.854, 0.8525], ["Ti", "1a", 0.5611, 0.1437, 0.1471], ["Ti", "1a", 0.9253, 0.3593, 0.3576], ["P", "1a", 0.2362, 0.2486, 0.9608], ["P", "1a", 0.2449, 0.5474, 0.2505], ["P", "1a", 0.2574, 0.9469, 0.5382], ["P", "1a", 0.7453, 0.0416, 0.4625], ["P", "1a", 0.756, 0.453, 0.7541], ["P", "1a", 0.7671, 0.7544, 0.0279], ["O", "1a", 0.0703, 0.1052, 0.5073], ["O", "1a", 0.0588, 0.3031, 0.1176], ["O", "1a", 0.0607, 0.5164, 0.3121], ["O", "1a", 0.2334, 0.7429, 0.0866], ["O", "1a", 0.227, 0.0848, 0.9353], ["O", "1a", 0.2578, 0.9223, 0.7277], ["O", "1a", 0.2587, 0.4086, 0.7708], ["O", "1a", 0.2821, 0.7497, 0.5494], ["O", "1a", 0.2768, 0.5485, 0.4125], ["O", "1a", 0.4314, 0.9964, 0.3759], ["O", "1a", 0.4207, 0.1783, 1.0094], ["O", "1a", 0.4209, 0.3847, 0.1812], ["O", "1a", 0.5763, 0.6107, 0.8277], ["O", "1a", 0.5807, 0.828, 0.9812], ["O", "1a", 0.5698, 0.9923, 0.621], ["O", "1a", 0.7236, 0.45, 0.5934], ["O", "1a", 0.7191, 0.2376, 0.4554], ["O", "1a", 0.7448, 0.5934, 0.2172], ["O", "1a", 0.7428, 0.0717, 0.2714], ["O", "1a", 0.7755, 0.9161, 0.0576], ["O", "1a", 0.7689, 0.2562, 0.9166], ["O", "1a", 0.9375, 0.4876, 0.6937], ["O", "1a", 0.9436, 0.703, 0.8688], ["O", "1a", 0.9323, 0.8821, 0.4905]], "relaxed_in": "r²SCAN+U (U = 1 eV on Cr and 1.4 eV on Ti)", "starting_structure": "a calculated one from the Materials Project"}, "values": {"mean_charges_e": {"Cr": 1.73, "Ti": 2.38, "P": 3.91, "O": -1.49}, "charges_of_unlike_sites_e": {"Cr1": 1.59, "Cr2": 2.02, "Cr3": 1.59, "Ti1": 2.48, "Ti2": 2.47, "Ti3": 2.18, "O1": -1.52, "O2": -1.52, "O3": -1.52, "O4": -1.51, "O5": -1.49, "O6": -1.49, "O7": -1.5, "O8": -1.49, "O9": -1.5, "O10": -1.44, "O11": -1.44, "O12": -1.44, "O13": -1.44, "O14": -1.44, "O15": -1.44, "O16": -1.53, "O17": -1.52, "O18": -1.53, "O19": -1.49, "O20": -1.49, "O21": -1.51, "O22": -1.5, "O23": -1.5, "O24": -1.5}, "mean_basin_volumes_Å3": {"Cr": 10.5, "Ti": 7.2, "P": 2.8, "O": 15.3}}, "ground_state": {"method": "r²SCAN+U", "program": "our DFT code", "energy_above_hull_meV_per_atom": 33, "magnetic_order": "antiferromagnetic", "kind_of_order_is_decided_in_this_method": false}, "notes_on_the_results": {"notes": ["The remaining notes are on the crystal's structure and ground state.", "The magnetic order is undecided, since the lowest states are too close to rank with confidence."]}, "run_times": {"this_property": ["Our DFT code, r²SCAN+U single point with Bader charges (72 atoms, 72 k-points, spin-polarised): 5.1 min on 32 vCPUs (AMD EPYC)."]}}